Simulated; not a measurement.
{"formula": "NaCdVO4", "space_group": "Cmcm", "property": "lattice thermal conductivity", "of": {"temperature_K": 300}, "method": {"name": "the phonons' Boltzmann equation with three-phonon, four-phonon and isotope scattering, and wave-like tunnelling between branches, on forces from r²SCAN", "program": "The DFT code, phono3py 4.13 and FourPhonon 1.3, with our own scripts for the force constants", "known_error": "In our test of r²SCAN near 300 K on 7 crystals with such strongly damped phonons, it was typically a factor of 1.4 from the measured value, and mostly too low."}, "notes": ["The crystal is taken as perfectly ordered, and any mixing of its elements on one kind of site, as in a solid solution, would usually lower the conductivity, and greatly if their masses differ widely.", "The conductivity is a mean over directions, for the perfect lattice as it is at 0 K, whether or not that survives to this temperature.", "The force constants were fitted to the forces in 100 randomly displaced supercells, with Born charges found by perturbation theory with r²SCAN.", "The strongest bonds set the cubic forces' share, which says little of a loosely held atom.", "The carriers' medians are weighted by the heat that each mode carries, and that of the free path needn't be the product of the other two. These medians follow whichever modes still carry the heat, so more scattering can raise them.", "Branches are counted from the lowest at each wavevector.", "The phonons' mesh has 630 wavevectors, and a listed mode's share of the heat is that of all its equivalent wavevectors together. The modes nearest Γ also stand for the longer waves that the mesh misses, so their shares, and those of the lowest frequencies, depend on the mesh. The four-phonon rates are sampled at random, so the lifetime and share of a mode that is scattered mostly that way can be far off.", "Tunnelling between branches is in the conductivity, and is left out of the shares of the heat and of the medians.", "An element's sites are numbered in the order in which the structure lists them.", "Wavevectors q are in the reciprocal axes of the conventional cell. After ≡ comes the shortest equivalent one.", "The remaining notes are on the crystal's structure and ground state.", "In a chromate or an alkali metal's vanadate, the gap in r²SCAN can be too wide, as four were by 15 to 23% in our tests."], "caution": "Some of these results are doubtful; see the notes after them.", "structure": {"cell": {"a": 5.828, "b": 9.129, "c": 7.034}, "sites": [["Na", "4c", 0, 0.3174, 0.25], ["Cd", "4a", 0, 0, 0], ["V", "4c", 0, 0.6498, 0.25], ["O", "8f", 0, 0.2423, 0.5562], ["O", "8g", 0.242, 0.5373, 0.25]], "relaxed_in": "r²SCAN", "starting_structure": "a calculated one from the Materials Project"}, "values": {"conductivity_W_per_m_K": 2.4, "conductivity_by_axis_W_per_m_K": {"a": 2.4, "b": 2.1, "c": 2.8}, "isotopically_pure_conductivity_W_per_m_K": 2.4, "conductivity_in_100_nm_grains_W_per_m_K": 2.0, "conductivity_by_axis_within_one_100_nm_grain_W_per_m_K": {"a": 2.0, "b": 1.6, "c": 2.5}, "frequency_below_which_heat_is_carried_in_100_nm_grains_cm-1": {"50%": 73, "90%": 342}, "percent_of_heat_by_the_lowest_three_branches_in_100_nm_grains": 54, "lattice_thermal_diffusivity_mm2_per_s": 0.99, "isochoric_heat_capacity_MJ_per_m3_K": 2.42, "heat_carriers": {"median_free_path_nm": 7.7, "median_speed_km_per_s": 2.5, "median_lifetime_ps": 3.2, "percent_of_heat_capacity_that_carries_half_the_heat": 1.3}, "frequency_below_which_heat_is_carried_cm-1": {"50%": 59, "90%": 286}, "percent_of_heat_by_frequency_cm-1": {"0 to 100": 72, "100 to 200": 14, "200 to 300": 5, "300 to 400": 2, "400 to 500": 1, "500 to 600": 0, "600 to 700": 0, "700 to 800": 3, "over 800": 3}, "percent_of_heat_by_branch": {"1": 17, "2": 29, "3": 17, "4": 4, "5": 3, "6": 2, "7 to 42": 28}, "modes_that_carry_the_most_heat": [{"branch": 2, "at": "q = (0, 1/5, 0)", "equivalent_wavevectors": 2, "frequency_cm-1": 21, "speed_km_per_s": 2.8, "lifetime_ps": 55, "percent_of_heat": 3.1}, {"branch": 2, "at": "q = (0, 0, 1/7)", "equivalent_wavevectors": 2, "frequency_cm-1": 19, "speed_km_per_s": 2.8, "lifetime_ps": 51, "percent_of_heat": 2.6}, {"branch": 3, "at": "q = (0, 1/5, 0)", "equivalent_wavevectors": 2, "frequency_cm-1": 42, "speed_km_per_s": 5.5, "lifetime_ps": 11, "percent_of_heat": 2.5}, {"branch": 2, "at": "q = (1/9, 1/5, 1/7)", "equivalent_wavevectors": 8, "frequency_cm-1": 37, "speed_km_per_s": 3.2, "lifetime_ps": 12, "percent_of_heat": 2.5}, {"branch": 3, "at": "q = (1/9, 0, 0)", "equivalent_wavevectors": 2, "frequency_cm-1": 36, "speed_km_per_s": 5.5, "lifetime_ps": 12, "percent_of_heat": 2.2}, {"branch": 2, "at": "q = (1/9, 1/5, 0)", "equivalent_wavevectors": 4, "frequency_cm-1": 32, "speed_km_per_s": 3.2, "lifetime_ps": 18, "percent_of_heat": 2.2}, {"branch": 2, "at": "q = (0, 1/5, 1/7)", "equivalent_wavevectors": 4, "frequency_cm-1": 29, "speed_km_per_s": 2.9, "lifetime_ps": 22, "percent_of_heat": 2.1}, {"branch": 1, "at": "q = (1/9, 1/5, 0)", "equivalent_wavevectors": 4, "frequency_cm-1": 26, "speed_km_per_s": 2.6, "lifetime_ps": 23, "percent_of_heat": 1.9}], "heat_capacity_weighted_anharmonic_linewidth_percent_of_frequency": 5.9, "cubic_forces_at_classical_thermal_displacements_percent_of_harmonic": 16, "four_phonon_percent_of_heat_carrying_phonons_scattering": 22, "tunnelling_percent_of_conductivity": 19}, "ground_state": {"method": "r²SCAN", "program": "dft", "energy_above_hull_meV_per_atom": 0, "magnetic_order": "none"}, "notes_on_the_results": {"notes": ["The conductivity would be 33% higher without four-phonon scattering, and unchanged in the relaxation-time approximation.", "Our own correction for the longest sound waves, which phono3py's mesh samples poorly, gives 11% of the conductivity.", "The grains' walls are taken to scatter every phonon. The conductivity in grains includes 0.46 W/(m K) of tunnelling, which was calculated again with the walls' scattering added to the modes' widths. The values by axis within one grain include tunnelling.", "Tunnelling isn't calculated again for the mean values without four-phonon scattering and with one isotope of each element, but is held at 0.46 W/(m K).", "By the fitted force constants, the lowest optical mode at Γ is 58 cm⁻¹, moving the atoms mostly along a, with 48% of its kinetic energy on O (39% on O1) and 46% on Na; and the lowest mode of the waves that double the cell, at q = (1, 0, 1/2) ≡ (0, 1, 1/2), is 41 cm⁻¹, moving the atoms mostly along a, with 46% of its kinetic energy on Cd, 29% on Na and 21% on O (13% on O2). A mode can be low because its atoms are heavy, so these shares needn't show which atom is held most loosely.", "At 300 K its phonons are strongly damped. Heat then also shifts their frequencies, which is left out, and can change the value by a third or more.", "A separate calculation of its harmonic spectrum, by frozen waves, found no imaginary mode at its own wavevectors.", "The remaining notes are on the crystal's structure and ground state.", "Learned potentials relaxed some other structures of this formula and put them higher, and DFT didn't calculate them, so one may still be lower."]}, "run_times": {"this_property": ["Drawing of randomly displaced supercells: 2 s on 4 vCPUs (AMD EPYC).", "r²SCAN single point, 80 runs: from 9 s (70 atoms, 4 k-points) to 21 s (56 atoms, 2×2×2 k-mesh) on 16 vCPUs, summing to 17 min.", "r²SCAN single point, 24 runs: from 19 s (42 atoms, 6 k-points) to 32 s (42 atoms, 9 k-points) on 4 vCPUs (AMD EPYC), summing to 9.5 min.", "r²SCAN DFPT permittivity and Born charges with their ground state (14 atoms, 48 k-points, further k-points of its own for the field's response): 14 s on 16 vCPUs (AMD EPYC).", "phono3py and FourPhonon, phonon Boltzmann transport with three-phonon scattering and randomly sampled four-phonon processes, after a fit of force constants to given forces (14 atoms, 630 three-phonon q-points): 5.8 min on 16 vCPUs (AMD EPYC).", "Together these used 6.9 vCPU-hours."]}}